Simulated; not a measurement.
{"formula": "Cu3N", "space_group": "Pm-3m", "property": "the optical frequencies, with the atoms that move in each", "method": {"name": "lattice dynamics at Γ, starting from the crystal as relaxed in optB86b-vdW", "program": "VASP 6.6.1", "run_in": "optB86b-vdW", "as_run": ["VASP calculated the vibrations at Γ from displacements in optB86b-vdW, for the relaxed crystal."], "in_general": "The harmonic frequencies at the zone centre of the primitive cell are calculated in the ground state's own method and magnetic order, for a metal or an insulator. They leave out the longitudinal shift, anharmonicity and the rest of the zone, so they can't show that a crystal is stable. Against 15 or more crystals' measurements, r²SCAN's and HSE06's highest frequency was typically 2 or 3% off, more if soft. Our DFT code gives the force constants, or VASP the forces on displaced atoms, from which our own scripts take them. The scripts impose the crystal's symmetry and the acoustic sum rule, and find the modes."}, "notes": ["VASP calculated the vibrations at Γ from displacements in optB86b-vdW, for the relaxed crystal."], "values": {"lowest_optical_vibration_at_Γ_in_cm⁻¹": 87, "highest_vibration_at_Γ_without_the_longitudinal_shift_in_cm⁻¹": 651}, "structure": {"cell": {"a": 3.803}, "sites": [["Cu", "3c", 0, 0.5, 0.5], ["N", "1b", 0.5, 0.5, 0.5]], "relaxed_in": "optB86b-vdW", "starting_structure": "a measured one from the Crystallography Open Database"}, "notes_on_the_results": {"notes": ["Optical vibrations at Γ in cm⁻¹, each with the element that has the largest share of its kinetic energy: 87 (×3, 100% Cu), 148 (×3, 88% Cu), 651 (×3, 81% N). In a polar crystal these are the transverse frequencies.", "Each element's frequency in cm⁻¹, if one of its atoms moved in every primitive cell, all in step, with the other atoms held, as a root mean square over sites and directions: Cu 188 and N 590. That leaves out the forces between an atom and its own copies, the nearest 3.8 Å away, so an atom that moved alone could be far faster. The root mean square of all the frequencies at Γ, with the three acoustic ones as zero, is 337 cm⁻¹."]}, "run_times": {"this_calculation": ["VASP, optB86b-vdW forces in one displaced cell for Γ phonons, 3 runs (4 atoms, 686 k-points): 38 to 54 s each on 16 vCPUs (AMD EPYC), summing to 2.2 min."]}}